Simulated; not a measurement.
{"property": "binding energies and charge levels of a defect pair", "host": "α-quartz SiO₂", "formula": "SiO2", "space_group": "P3_221", "defect": "Zr on a site of Si next to a vacancy of O", "symbol": "Zr_Si–v_O", "method": "The defects' values and the gaps are calculated by DFT, and not measured. The main ones are the hybrid HSE06's, with PBE0's and r²SCAN's beside them where those were obtained. The program is the DFT code, a plane-wave PAW code, at 420 eV, with one mean-value k-point in each supercell. In every functional the cell is held at r²SCAN's lattice, and the host's sites and the distances between them are r²SCAN's. At each charge r²SCAN relaxed many starts in the small cell (sites, bonds made or broken, spins and random moves), and the best of those in the main cell. HSE06 then relaxed the best few at the charges that might be stable, with further starts where a carrier might settle on one atom. PBE0, whose gap is wider, relaxed HSE06's lowest states again. Charged cells have Kumagai and Oba's correction (Phys. Rev. B 89, 195205), by our own code, with the static permittivity. Band edges are the perfect crystal's in the same functional, a hybrid's from a coarse mesh plus r²SCAN's change to a fine one, and they aren't shifted to the measured gap. As a check of the size, r²SCAN's lowest structures were relaxed again in the large cell. There is no spin–orbit coupling, dispersion term or vibrational energy. Each run's spin is collinear and fixed. Open shells with no net spin were tried only on dangling bonds in a covalent crystal, or where some moments had turned over by themselves. Holes on separate anions were mostly tried only with parallel spins, so their net spin is undecided.", "known_error": "Against 60 measured levels of pairs, most of them in Si and none a deep one in an oxide, this method's HSE06 missed by 0.09 eV on average and by at most 0.42, so close levels or spins may be in the wrong order, and 14 of the 60 came out metastable or at or beyond a band's edge. Against 18 measured binding energies HSE06 missed by 0.21 eV on average and by at most 0.74, nearly always binding too strongly. Other functionals' values weren't checked against measurements. Levels in wide-gap oxides and nitrides are probably less sure, since they move with the share of exact exchange. The large cell moved about 95% of r²SCAN's levels and bindings by 0.09 eV or less, though it tends to move a layered host's further. Searching 61 defects again, with three times the random moves, found a lower state in HSE06 for 5 of them, by 0.2 to 0.5 eV, and at 7 of 183 stable charges.", "definitions": "The two parts are nearest neighbours of their kinds of site, and an interstitial lies beside its partner or on an atom beside it. A binding energy is the separate parts' energy less the pair's, so it's positive where they attract. At a fixed charge the parts share it in the cheapest way that their counted states allow, which may leave a hole (h⁺) or an electron (e⁻) to the crystal. At a given Fermi level each has its own stable charge, and electrons come and go at that level. A neutral defect is the lowest of its neutral state and its charged ones with their carriers given to the crystal, at the band's edge or self-trapped. Each charge has the lowest sites, shape and spin that were found for it, so a level may join states on unlike sites. Levels are thermodynamic. Stable charges, structures and unlabelled values are HSE06's. A level at or just beyond an edge is of a localised state, and may lie inside the real gap, above all where HSE06's is too narrow. Another functional's values are for the same charges, from its own valence band, and may lie outside its own gap. They're left out where no such state was obtained in it, or its lowest isn't counted. A state isn't counted if a carrier has over 30% of its weight spread on the far half of the atoms, so shallow, hydrogen-like levels are missing, and such a donor or acceptor shows as charged across the gap. Nor is one in which the host breaks down at an extreme charge, by joining its anions with more holes than the parts bring or by further atoms leaving their sites, though most that have a milder charge's shape do count, as do most pairs with v_O at +2. Such states weren't searched in full. A state's energy is its cell's less the perfect cell's, with its electrons exchanged at the valence band's top and no reservoir for its atoms. Its nearest atoms are in Å from its middle. An atom's moment is the spin in its share of the cell, which can be a neighbour's dangling bond's. A small v is a vacancy.", "notes_with_values_in_HSE06_unless_they_name_another_method": ["Some of these results are doubtful; see the notes after them."], "band_gap_eV": {"HSE06": 7.78, "PBE0": 8.55, "r2SCAN": 6.6}, "binding_energies": {"at_fixed_charge": [{"reaction": "Zr_Si(0) + v_O(+2) → Zr_Si–v_O(+2)", "binding_eV": {"HSE06": 1.74, "PBE0": 1.74, "r2SCAN": 1.79, "r2SCAN_in_the_large_cell": 1.93}}, {"reaction": "Zr_Si(0) + v_O(0) → Zr_Si–v_O(0)", "binding_eV": {"HSE06": 0.06, "PBE0": 0.06, "r2SCAN": 0.08, "r2SCAN_in_the_large_cell": 0.02}}, {"reaction": "Zr_Si(-1) + v_O(0) → Zr_Si–v_O(-1)", "binding_eV": {"HSE06": 0.8, "PBE0": 0.8, "r2SCAN": 0.77, "r2SCAN_in_the_large_cell": 0.73}}], "by_fermi_level_in_HSE06": [{"fermi_level": "the valence band's top", "reaction": "Zr_Si(0) + v_O(+2) → Zr_Si–v_O(+2)", "binding_eV": {"HSE06": 1.74}}, {"fermi_level": "mid-gap", "reaction": "Zr_Si(0) + v_O(0) → Zr_Si–v_O(0)", "binding_eV": {"HSE06": 0.06}}, {"fermi_level": "the conduction band's bottom", "reaction": "Zr_Si(-1) + v_O(-1) → Zr_Si–v_O(-1) + e⁻", "doubt": "Undecided, since in HSE06 it would move by +0.4 eV with the rearranged states that aren't counted.", "binding_eV": {"HSE06": 0.76}}], "between_neutral_defects_in_HSE06": {"binding_eV": {"HSE06": 0.06}, "with_their_carriers_in_the_crystal": []}}, "stable_charges_in_HSE06": [2, 0, -1], "charge_transition_levels": [{"transition": "(+2/0)", "above_valence_band_eV": {"HSE06": 3.29, "PBE0": 3.69, "r2SCAN": 2.47, "r2SCAN_in_the_large_cell": 2.51}, "below_conduction_band_in_HSE06_eV": 4.49}, {"transition": "(0/-1)", "above_valence_band_eV": {"HSE06": 6.76, "PBE0": 7.16, "r2SCAN": 5.85, "r2SCAN_in_the_large_cell": 5.86}, "below_conduction_band_in_HSE06_eV": 1.02}], "levels_of_metastable_charges_between": [{"transition": "(+2/+1)", "above_valence_band_eV": {"HSE06": 3.9, "r2SCAN": 2.98}, "below_conduction_band_in_HSE06_eV": 3.88}, {"transition": "(+1/0)", "above_valence_band_eV": {"HSE06": 2.69, "r2SCAN": 1.96}, "below_conduction_band_in_HSE06_eV": 5.09}], "parts_alone": {"Zr_Si": {"stable_charges_in_HSE06": [0, -1], "charge_transition_levels": [{"transition": "(0/-1)", "above_valence_band_eV": {"HSE06": 7.5, "PBE0": 7.9, "r2SCAN": 6.55, "r2SCAN_in_the_large_cell": 6.57}, "below_conduction_band_in_HSE06_eV": 0.28}]}, "v_O": {"stable_charges_in_HSE06": [2, 0, -1], "charge_transition_levels": [{"transition": "(+2/0)", "above_valence_band_eV": {"HSE06": 2.45, "PBE0": 2.85, "r2SCAN": 1.61, "r2SCAN_in_the_large_cell": 1.56}, "below_conduction_band_in_HSE06_eV": 5.33}, {"transition": "(0/-1)", "above_valence_band_eV": {"HSE06": 7.75, "PBE0": 8.15, "r2SCAN": 6.79, "r2SCAN_in_the_large_cell": 6.83}, "below_conduction_band_in_HSE06_eV": 0.04}], "levels_of_metastable_charges_between": [{"transition": "(+2/+1)", "above_valence_band_eV": {"HSE06": 3.26, "r2SCAN": 2.36}, "below_conduction_band_in_HSE06_eV": 4.52}, {"transition": "(+1/0)", "above_valence_band_eV": {"HSE06": 1.64, "r2SCAN": 0.86}, "below_conduction_band_in_HSE06_eV": 6.14}], "levels_at_or_just_beyond_an_edge_in_HSE06": [{"transition": "(-1/-2)", "above_valence_band_eV": {"HSE06": 8.12, "PBE0": 8.53, "r2SCAN": 7.24, "r2SCAN_in_the_large_cell": 7.22}, "below_conduction_band_in_HSE06_eV": -0.34, "below_conduction_band_in_PBE0_eV": 0.02}]}}, "states": [{"method": "HSE06", "charge": 2, "stable_for_fermi_levels_eV": [0.0, 3.29], "net_spin_μB": 0, "structure": "One Si lies between the sites, with 4 O at 1.58 to 1.84 Å. One Zr lies between the sites, with 6 O at 1.88 to 2.67 Å. A 2-fold site of O is empty, 3.02 Å from the Si and 3.08 Å from the Zr. A 4-fold site of Si is empty, 4.44 Å from the Si and 1.48 Å from the Zr. A 4-fold site of Si is empty, 1.41 Å from the Si and 4.43 Å from the Zr. Those two atoms are 5.74 Å apart.", "energy_eV": {"HSE06": -2986.681}, "of_which_Kumagai_Oba_correction_eV": 1.294, "nearest_atoms": ["Si -1.52 1.71 -1.78", "Zr 1.06 -2.30 1.43", "O -1.89 0.18 -1.90", "O -1.93 2.32 -0.39", "O 0.01 1.93 -2.18", "O 2.38 -0.90 1.62", "O -2.43 2.70 -3.02", "O -0.43 -1.45 2.18", "O 0.82 -2.17 -0.48"], "next_state_found": {"method": "HSE06", "higher_by_eV": {"HSE06": 0.58}, "net_spin_μB": 0, "structure": "One Si lies between the sites, with 4 O at 1.58 to 1.78 Å. One Zr lies 0.59 Å from a 4-fold site of Si, with 3 O at 1.85 to 1.88 Å. A 2-fold site of O is empty, 3.02 Å from the Si and 1.22 Å from the Zr. A 4-fold site of Si is empty, 1.41 Å from the Si and 2.73 Å from the Zr. The two empty sites are 1.62 Å apart. Those two atoms are 4.14 Å apart."}}, {"method": "HSE06", "charge": 1, "stable_for_fermi_levels_eV": null, "net_spin_μB": 1, "structure": "One Zr lies 0.35 Å from a 4-fold site of Si, with 3 O at 1.89 Å. A 2-fold site of O is empty, 1.31 Å from the Zr. Its largest moments, in μB, are 0.45 on Si and 0.28 on Zr.", "energy_eV": {"HSE06": -2982.783}, "of_which_Kumagai_Oba_correction_eV": 0.443}, {"method": "HSE06", "charge": 0, "stable_for_fermi_levels_eV": [3.29, 6.76], "net_spin_μB": 0, "structure": "One Zr lies on a 4-fold site of Si, with 3 O at 1.91 to 1.92 Å. A 2-fold site of O is empty, 1.35 Å from the Zr.", "energy_eV": {"HSE06": -2980.095}, "of_which_Kumagai_Oba_correction_eV": 0, "nearest_atoms": ["Zr -0.62 -0.04 -0.27", "Si 1.58 -0.40 1.38", "O -1.90 -0.67 1.00", "O -0.63 -1.35 -1.66", "O -1.28 1.58 -1.07"]}, {"method": "HSE06", "charge": -1, "stable_for_fermi_levels_eV": [6.76, 7.78], "net_spin_μB": 1, "structure": "One Zr lies 0.33 Å from a 4-fold site of Si, with 3 O at 1.99 to 2.01 Å. A 2-fold site of O is empty, 1.32 Å from the Zr. Its largest moments, in μB, are 0.63 on Zr and 0.12 on Si.", "energy_eV": {"HSE06": -2973.331}, "of_which_Kumagai_Oba_correction_eV": 0.273, "nearest_atoms": ["Zr -0.62 -0.03 -0.24", "Si 1.52 -0.36 1.32", "O -1.89 -0.85 1.04", "O -1.18 1.65 -1.15", "O -0.82 -1.39 -1.70"], "next_state_found": {"method": "HSE06", "higher_by_eV": {"HSE06": 0.09}, "net_spin_μB": 1, "structure": "One Zr lies on a 4-fold site of Si, with 3 O at 1.97 to 2.00 Å. A 2-fold site of O is empty, 1.44 Å from the Zr. Its largest moments, in μB, are 0.65 on Zr."}}, {"method": "HSE06", "charge": -2, "stable_for_fermi_levels_eV": null, "net_spin_μB": 0, "structure": "One Zr lies on a 4-fold site of Si, with 3 O at 1.92 to 2.02 Å. A 2-fold site of O is empty, 1.64 Å from the Zr.", "energy_eV": {"HSE06": -2965.163}, "of_which_Kumagai_Oba_correction_eV": 1.204}], "search": {"charges_tried": [-2, -1, 0, 1, 2], "r2SCAN_relaxations_in_the_small_cell": 282, "r2SCAN_relaxations_in_the_main_cell": 32, "HSE06_relaxations": 20}, "host_crystal": {"lattice": "relaxed in r²SCAN", "primitive_cell_Å": ["4.9208 0.0000 0.0000", "-2.4604 4.2615 0.0000", "0.0000 0.0000 5.4165"], "atoms_Å": ["Si 2.3079 0.0000 3.6110", "Si -1.1539 1.9987 1.8055", "Si 1.3064 2.2628 0.0000", "O -1.0889 3.1153 2.9720", "O 0.3069 1.7608 1.1665", "O 0.7820 3.6469 4.7775", "O 3.2424 0.6146 2.4444", "O 1.3715 1.1462 4.2499", "O 2.7673 2.5007 0.6389"], "static_permittivity_in_r2SCAN_xx_yy_zz": [4.4, 4.4, 4.6], "supercells": {"small": {"atoms": 72, "nearest_image_Å": 10.1}, "main": {"atoms": 144, "nearest_image_Å": 13, "matrix": [[-2, 1, 0], [-2, -3, 0], [2, 1, 2]], "k_point": [0.23, -0.23, -0.25]}, "large": {"atoms": 288, "nearest_image_Å": 16.9}}}, "notes_on_the_results": {"notes_with_values_in_HSE06_unless_they_name_another_method": ["Zr_Si–v_O(+2) fits a point charge poorly, so its correction may be off by 0.2 eV, by a rough estimate.", "Zr_Si–v_O(-2) has a state in which atoms of the host have left their sites to take the further electrons, which isn't counted. It would lie under the more positive charges for a Fermi level above 7.07 eV.", "Zr_Si(-2) has a state in which atoms of the host have left their sites to take the further electrons, which isn't counted. It would lie under the more positive charges for a Fermi level above 7.19 eV.", "v_O(-2) has a state in which atoms of the host have left their sites to take the further electrons, which isn't counted. It would lie under the more positive charges for a Fermi level above 7.60 eV."]}, "run_times": ["search of many r²SCAN relaxations, four at a time, in the small cell, 9 runs (71 to 72 atoms): 620 to 1,138 s each on 16 vCPUs (AMD EPYC).", "r²SCAN relaxation, in the main cell, 33 runs: 29 to 669 s each on 8 vCPUs (AMD EPYC, Intel Xeon).", "HSE06 band edges, in the primitive cell (9 atoms): 14 s on 32 vCPUs (AMD EPYC).", "r²SCAN band edges, in the primitive cell, 2 runs (9 atoms): 5 to 16 s each on 32 vCPUs (AMD EPYC).", "HSE06 relaxation, in the main cell, 21 runs: 5 to 15 s each on one H100.", "r²SCAN relaxation, in the large cell: 27 s on 32 vCPUs (AMD EPYC).", "r²SCAN relaxation, in the large cell, 3 runs: 6 to 8 s each on one H100.", "PBE0 relaxation, in the main cell, 4 runs: 5 to 7 s each on one H100.", "PBE0 band edges, in the primitive cell (9 atoms): 12 s on 32 vCPUs (AMD EPYC)."]}